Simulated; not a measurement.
{"formula": "Ba2Cu2Te2S", "space_group": "C2/m", "property": "lattice thermal conductivity", "of": {"temperature_K": 300}, "method": {"name": "the phonons' Boltzmann equation with three-phonon, four-phonon and isotope scattering, and wave-like tunnelling between branches, on forces from r²SCAN+rVV10", "program": "The DFT code, phono3py 4.13 and FourPhonon 1.3, with our own scripts for the force constants", "known_error": "In our tests near 300 K, some in PBEsol, crystals that were too anharmonic for this method or had imaginary modes came out at 0.3 to 4 times the measured value."}, "notes": ["The crystal is taken as perfectly ordered, and any mixing of its elements on one kind of site, as in a solid solution, would usually lower the conductivity, and greatly if their masses differ widely.", "Wavevectors q are in the reciprocal axes of the conventional cell.", "The values leave out spin–orbit coupling.", "The remaining notes are on the crystal's structure and ground state.", "r²SCAN+rVV10 puts Cu's and Ag's filled d levels too high, so such a compound's gap is typically 0.6 to 1.1 eV too narrow, and can close.", "With spin–orbit coupling a gap in r²SCAN+rVV10 is usually too narrow, so it needn't be nearer the real one than the gap without."], "caution": "Some of these results are doubtful; see the notes after them.", "values": {"conductivity_W_per_m_K": null}, "structure": {"cell": {"a": 12.749, "b": 4.339, "c": 8.032, "beta": 121.05}, "sites": [["Ba", "4i", 0.4572, 0, 0.7068], ["Cu", "4i", 0.2044, 0, 0.0657], ["Te", "4i", 0.1868, 0, 0.7189], ["S", "2a", 0, 0, 0]], "relaxed_in": "r²SCAN+rVV10", "starting_structure": "a calculated one from the Alexandria database"}, "ground_state": {"method": "r²SCAN+rVV10", "program": "dft", "energy_above_hull_meV_per_atom": 31, "magnetic_order": "none"}, "notes_on_the_results": {"notes": ["The conductivity isn't settled, since at 300 K the calculated widths of its phonons are on average 13.3% of their frequencies, and we trust this perturbation theory only up to 8%. Without four-phonon scattering, whose calculated rates are unsure once they are so high, the mean width would be 5.3%. The fitted force constants give no imaginary phonon.", "The solution itself came to 0.55 W/(m K), as a mean over directions. That and the figures below may be far off, and count as no values. In our tests, crystals that were too anharmonic mostly came out at 0.4 to 0.9 times their measured conductivities, but CuI at 4 times. The force constants were fitted to the forces in 206 randomly displaced supercells, with Born charges found by perturbation theory with r²SCAN.", "By direction, the solution came to 0.59 W/(m K) along a, 0.58 along b and 0.50 along c, and its principal values are 0.49, 0.58 and 0.59. The lowest lies 8° from the normal to a and b.", "The heat capacity is 1.48 MJ/(m³ K). In displacements as large as classical thermal motion's, the cubic forces are 24% of the harmonic ones. The strongest bonds set that figure, which says little of a loosely held atom. Over all the modes, most of which carry little heat, the phonons' widths are on average 13.3% of their frequencies, and would be 5.3% without four-phonon scattering. Four-phonon collisions make 37% of the scattering of those that carry the heat.", "Half of the heat is carried by phonons below 42 cm⁻¹, and nine tenths below 102, in a spectrum that reaches 278 and whose widest gap runs from 145 to 212. Half is carried by free paths of over 3.4 nm, in modes that hold 1.4% of the heat capacity. Half is carried by phonons that are faster than 1.7 km/s, and half by those that live longer than 2.2 ps. These medians follow whichever modes still carry the heat, so more scattering can raise them.", "By frequency, in steps of 20 cm⁻¹ from zero, the shares of the heat are 28, 20, 14, 17, 10, 5 and 2%, with 4% above 140. By branch, counted from the lowest at each wavevector, the first 6 carry 8, 33, 16, 5, 4 and 4%, and the other 15 together 30%.", "These are the 8 modes with the largest shares of the heat on this mesh of 1,530 wavevectors, each with its number of equivalent wavevectors, its frequency, speed and lifetime, and their joint share: branch 2 at q = (0, 0, 1/9), ×2, 11 cm⁻¹, 2.1 km/s, 110 ps, 6.5%; branch 3 at q = (0, 0, 1/9), ×2, 17 cm⁻¹, 3.2 km/s, 28 ps, 3.9%; branch 2 at q = (1/5, 0, −1/9), ×2, 12 cm⁻¹, 2.1 km/s, 38 ps, 2.5%; branch 3 at q = (1/5, 0, −1/9), ×2, 21 cm⁻¹, 3.7 km/s, 12 ps, 2.3%; branch 2 at q = (0, 1/17, 1/9), ×4, 14 cm⁻¹, 2.0 km/s, 24 ps, 2.1%; branch 2 at q = (1/5, 0, 0), ×2, 12 cm⁻¹, 1.9 km/s, 38 ps, 1.9%; branch 2 at q = (1/5, 1/17, 0), ×4, 19 cm⁻¹, 2.4 km/s, 12 ps, 1.7%; branch 2 at q = (1/5, 1/17, −1/9), ×4, 18 cm⁻¹, 2.5 km/s, 9.8 ps, 1.4%. The modes nearest Γ also stand for the longer waves that the mesh misses, so their shares, and those of the lowest frequencies, depend on the mesh. The four-phonon rates are sampled at random, so the lifetime and share of a mode that is scattered mostly that way can be far off.", "It would be 78% higher without four-phonon scattering, the same with one isotope of each element, and the same by relaxation times, which treat every collision as resisting the flow. The rise without four-phonon scattering is more than those collisions' share suggests, partly since it rests on modes with little other scattering, which are sampled coarsely. Tunnelling between modes gives 29% of it, or 0.16 W/(m K), which is left out of the shares of the heat above. Our own correction for the longest sound waves, which phono3py's mesh samples poorly, gives 9% of the conductivity. In grains of 100 nm, whose walls scatter every phonon, it is 0.49 W/(m K), or 89% as much. That includes 0.16 W/(m K) of tunnelling, which was calculated again with the walls' scattering added to the modes' widths. Of the heat in those grains, tunnelling aside, half is carried below 54 cm⁻¹ and nine tenths below 109, and the lowest three branches carry 49%. With tunnelling, the conductivity within such a grain is 0.52 W/(m K) along a, 0.56 along b and 0.43 along c. Tunnelling isn't calculated again for the mean values without four-phonon scattering and with one isotope of each element, but is held at 0.16 W/(m K).", "By the fitted force constants, the lowest optical mode at Γ is 36 cm⁻¹, moving the atoms mostly along b, with 55% of its kinetic energy on Cu and 45% on Te; and the lowest mode of the waves that double the cell, at the zone-boundary point q = (1, 0, 0), is 21 cm⁻¹, moving the atoms mostly along b, with 46% of its kinetic energy on Cu, 43% on Te and 10% on Ba. Under 40 cm⁻¹ the fit can be off by tens of cm⁻¹, and can hide a weak instability. A mode can be low because its atoms are heavy, so these shares needn't show which atom is held most loosely.", "At 300 K its phonons are strongly damped. Heat then also shifts their frequencies, which is left out, and can change the value by a third or more.", "A separate calculation of its harmonic spectrum, by frozen waves, found no imaginary mode at its own wavevectors."]}, "run_times": {"this_property": ["Drawing of randomly displaced supercells: 2 s on 4 vCPUs (AMD EPYC).", "r²SCAN+rVV10 single point, 146 runs: from 8 s (28 atoms, 12 k-points) to 29 s (35 atoms, 12 k-points) on 16 vCPUs, summing to 28 min.", "r²SCAN+rVV10 single point, 64 runs: from 15 s (21 atoms, 8 k-points) to 24 s (28 atoms, 2×2×2 k-mesh) on 4 vCPUs (AMD EPYC), summing to 21 min.", "r²SCAN DFPT permittivity and Born charges with their ground state (7 atoms, 135 k-points, further k-points of its own for the field's response): 47 s on 16 vCPUs (AMD EPYC).", "phono3py and FourPhonon, phonon Boltzmann transport with three-phonon scattering and randomly sampled four-phonon processes, after a fit of force constants to given forces (7 atoms, 1,530 three-phonon q-points): 7.0 min on 16 vCPUs (AMD EPYC).", "Together these used 11 vCPU-hours."]}}